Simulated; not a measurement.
{"formula": "Al7BN8", "space_group": "Cm", "property": "a dopant's or impurity's charge states, levels and formation energy", "of": {"defect": "In on B's site"}, "series": ["Guests on B's site in Al7BN8 (Cm)", "In on B's site in different crystals"], "results": {"r²SCAN": {"method": {"name": "r²SCAN supercell at one k-point, searched from several starting structures in PBEsol, corrected for its size, and set against HSE06's band edges, with the energies of the states that are stable or nearly so from a larger supercell of 240 atoms", "program": "VASP 6.6.1 for the supercells and the alignment of the band edges, and our DFT code for the host's permittivities, gap in HSE06 and competing phases, with our own scripts for the search, the relaxations and the size correction", "known_error": "As it's run here, against 16 measured levels of s and p elements on a site (12 in Si or Ge), this method was 0.09 eV off on average, or 7% of the gap (34% at worst), where guessing mid-gap is 31% off. That passed our mark. It gave no value for 2 more. The tests of the method as it's run here weren't blind: the calculation, and our rules for which values count, were refined after results on those cases had been seen, though nothing was fitted to them. Formation energies were checked only for 8 interstitial 3d metals in Si, and were 0.43 eV (16%) from measured ones on average, and mostly too low.", "formation_energies": "They are VASP's, all lowered by 0.06 eV, which is our DFT code's difference from it on single points at a charge of 0, each with its own elements. That is because VASP's PAW files here are lighter."}, "values": {"host_band_gap_in_HSE06_eV": 5.08, "stable_charges": [0, -2], "transition_levels": [{"charges": "0/-2", "above_valence_band_eV": 4.84, "below_conduction_band_eV": 0.25}], "formation_energy_with_fermi_level_at_valence_band_top_eV": {"0": -1.26, "-1": 3.99, "-2": 8.41, "-3": 13.83, "-4": 19.17}, "formation_energy_with_fermi_level_in_mid_gap_eV": -1.26, "growth_for_these_energies": {"favours_the_defect": "most", "chemical_potentials_from_elements_at_0_K_eV": {"In": 0.0, "B": -1.72}, "in_equilibrium_with": ["the phases into which the crystal would decompose, in its place", "elemental In", "N₂ gas at 1000 K and 1 bar", "solid BN from the Materials Project"]}, "capture_of_a_carrier": {"charge_before": -2, "captures": "hole", "zero_phonon_line_eV": 4.42, "relaxation_energy_eV": 1.47, "mean_phonon_energy_meV": 44, "huang_rhys_factor": 33.1, "classical_barrier_to_nonradiative_capture_eV": 1.48, "emission_peak_if_radiative_eV": 2.95, "emission_width_at_300_K_eV": 0.72}}, "bader_charges": {"method": "Bader's partition of r²SCAN's density in our DFT code, on VASP's structures and spins, in units of e. They are usually much smaller than formal charges.", "by_the_cell's_charge": {"0": {"guest": 1.58, "atom_that_it_replaces": 2.16, "nearest_neighbours": [{"element": "N", "count": 4, "mean_charge": -2.28, "in_the_perfect_crystal": -2.41}]}, "−2": {"guest": 0.5, "atom_that_it_replaces": 2.16, "nearest_neighbours": [{"element": "N", "count": 3, "mean_charge": -2.34, "in_the_perfect_crystal": -2.41}]}}}, "second_code": {"method": "Our DFT code repeated the stable states in r²SCAN as single points on VASP's structures and spins, with its own PAW files and its own energies of the elements. It then searched each for a lower electronic state, with the spin free and the atoms held. The structures, the band edges, any change in a larger supercell and any hydrogen-like estimate are taken from the first calculation, so those aren't checked.", "levels_above_valence_band": {"(0/−2)": {"VASP_eV": 4.84, "dft_eV": 4.82, "difference_as_percent_of_the_gap": -0.3}}, "formation_energy_from_the_elements_in_mid_gap": {"VASP_eV": 0.52, "dft_eV": 0.46, "difference_as_percent": -12.1}, "search_by_charge": {"0": "It found no state more than 0.05 eV lower.", "−2": "It found no state more than 0.05 eV lower."}}, "g0w0": {"method": "Our DFT code ran G₀W₀ from r²SCAN, without spin–orbit coupling, on the host's own cell, with a k-mesh of 3×3×3, and on the defect's closed shells, with the supercell's 96 sites and one k-point. A closed shell's quasiparticle gives the level with the atoms held, and our own code corrects that for the cell's size, taking its charge as a point. VASP's energy of the relaxation that follows is added where an electron leaves, and subtracted where one arrives. A level that takes several electrons at once is the mean of its steps. These levels weren't converged in the cell's size or checked against measurements, and a d or f level can depend strongly on the functional from which G₀W₀ starts.", "host's_gap_eV": 5.84, "levels": {"(0/−2)": {"r²SCAN's_level_as_percent_of_HSE06's_gap": 95, "G₀W₀'s_level_above_its_valence_band_eV": 5.18, "as_percent_of_its_gap": 89, "steps": [{"from_charge": 0, "to_charge": -1, "G₀W₀'s_level_with_the_atoms_held_eV": 6.41, "r²SCAN's_relaxation_energy_in_the_first_supercell_eV": 0.91, "change_in_a_larger_supercell_eV": 0.26}, {"from_charge": -2, "to_charge": -1, "G₀W₀'s_level_with_the_atoms_held_eV": 3.19, "change_in_a_larger_supercell_eV": -0.42}]}}}}, "HSE06": {"method": {"name": "HSE06 supercell at one k-point, with the atoms relaxed from where r²SCAN left them after a search in PBEsol, and corrected for its size, with r²SCAN's changes of energy in a larger supercell of 240 atoms", "program": "Our DFT code, after the semilocal runs in VASP 6.6.1, with our own scripts for the search, the relaxations and the size correction", "known_error": "As it's run here, against 18 measured levels of s and p elements on a site (13 in Si or Ge), this method was 0.08 eV off on average, or 9% of the gap (36% at worst), and mostly too high, where guessing mid-gap is 32% off. That passed our mark. The tests of the method as it's run here weren't blind: the calculation, and our rules for which values count, were refined after results on those cases had been seen, though nothing was fitted to them."}, "values": {"host_band_gap_eV": 5.04, "stable_charges": [0, -2], "transition_levels": [{"charges": "0/-2", "above_valence_band_eV": 4.69, "below_conduction_band_eV": 0.35}]}}, "DD-RSH-CAM": {"method": {"name": "DD-RSH-CAM supercell at one k-point, with the atoms relaxed from where r²SCAN left them after a search in PBEsol, and corrected for its size, with r²SCAN's changes of energy in a larger supercell of 240 atoms", "program": "Our DFT code, after the semilocal runs in VASP 6.6.1, with our own scripts for the search, the relaxations and the size correction", "known_error": "As it's run here, against 16 measured levels of s and p elements on a site (13 in Si or Ge), this method was 0.10 eV off on average, or 10% of the gap (42% at worst), and mostly too high, where guessing mid-gap is 31% off. That passed our mark. It gave no value for 2 more. The tests of the method as it's run here weren't blind: the calculation, and our rules for which values count, were refined after results on those cases had been seen, though nothing was fitted to them."}, "values": {"host_band_gap_eV": 5.89, "stable_charges": [0, -2, -4], "further_charges_may_be_stable": true, "transition_levels": [{"charges": "0/-2", "above_valence_band_eV": 5.34, "below_conduction_band_eV": 0.56}, {"charges": "-2/-4", "above_valence_band_eV": 5.79, "below_conduction_band_eV": 0.1}]}}}, "formation_energy_from_the_elements_in_mid_gap": {"about": "The guest comes from its element at 0 K, and any atom that it replaces returns to its own, so no compound limits their chemical potentials. The Fermi level is in the middle of HSE06's gap, and each method has its own lowest charge there. The elements have r²SCAN's structures and magnetic orders in each method, but for weak moments and moves worth under 0.05 eV, and any change that r²SCAN found in a larger supercell is added in each. Unless it's noted otherwise, the r²SCAN and rev-vdW-DF2 values are VASP's, shifted by our DFT code's difference from it on single points in r²SCAN. The HSE06 value comes from the same code and supercells as its levels, with no dispersion forces. The rev-vdW-DF2 value comes from single points in VASP on r²SCAN's structures and spins, at each charge within 0.5 eV of the lowest in r²SCAN. HSE06's and rev-vdW-DF2's formation energies haven't been checked against measurements.", "r²SCAN": {"program": "VASP, shifted towards our DFT code", "charge": 0, "energy_eV": 0.46}, "HSE06": {"program": "our DFT code", "charge": 0, "energy_eV": 0.55, "by_charge_with_fermi_level_at_valence_band_top_eV": {"0": 0.55, "−2": 9.94}}, "rev-vdW-DF2": {"program": "VASP, shifted towards our DFT code", "charge": 0, "energy_eV": 1.0}, "agreement": {"on_the_sign": "they agree", "spread_eV": 0.54, "spread_as_percent_of_the_mean_size": 81}}, "explaining_quantities": {"about": "These are for the first supercell, and the charges that came out stable, except those whose energy is only an estimate. Each functional relaxes from the last one's structure, and stops once it's predicted to gain under 8 meV more (16 in r²SCAN, after its first step), so distances may be a few hundredths of an Å off its own minimum, or still the last one's. One k-point can split bonds that should be equal, by as much as 6% for a soft centre in a narrow gap, and so a splitting of that size doesn't show a real distortion. A guest's move off its site may be false too. Orbitals are Kohn–Sham ones at the supercell's one k-point, which misses the band edges, and count from that functional's own valence-band top with no correction for the cell's charge, so they aren't transition levels. The nearest atoms needn't all be bonded.", "host_band_edges_on_r²SCAN's_structure_with_the_mean_potentials_aligned": {"r²SCAN": {"valence_band_top_eV": 0.0, "conduction_band_bottom_eV": 4.35}, "HSE06": {"valence_band_top_eV": -0.65, "conduction_band_bottom_eV": 4.43}}, "host_static_permittivity_in_r²SCAN_principal_values": [8.9, 9.5, 9.6], "r²SCAN": {"moments_and_shares": "within VASP's atomic spheres", "nearest_atoms_of_the_replaced_atom_Å": {"N": [1.63, 1.68, 1.71, 1.71]}, "by_charge": {"0": {"nearest_atoms_Å": {"N": [2.12, 2.12, 2.13, 2.13]}, "guest_off_its_site_Å": 0.09, "largest_move_of_a_host_atom_Å": 0.45, "the_cell's_moment_μB": 0, "highest_filled_orbital": {"eV": -0.15, "percent_on_the_guest": 2}, "lowest_empty_orbital": {"eV": 4.91, "percent_on_the_guest": 22}}, "-2": {"nearest_atoms_Å": {"N": [2.22, 2.22, 2.23], "Al": [2.89]}, "guest_off_its_site_Å": 0.26, "largest_move_of_a_host_atom_Å": 1.6, "the_cell's_moment_μB": 0, "highest_filled_orbital": {"eV": 2.24, "percent_on_the_guest": 39}, "lowest_empty_orbital": {"eV": 5.05, "percent_on_the_guest": 19}}}}, "HSE06": {"moments_and_shares": "Hirshfeld's and Voronoi's, in our DFT code", "nearest_atoms_of_the_replaced_atom_Å": {"N": [1.63, 1.68, 1.71, 1.71]}, "by_charge": {"0": {"nearest_atoms_Å": {"N": [2.11, 2.11, 2.12, 2.12]}, "guest_off_its_site_Å": 0.08, "largest_move_of_a_host_atom_Å": 0.45, "the_cell's_moment_μB": 0, "highest_filled_orbital": {"eV": -0.17, "percent_on_the_guest": 1}, "lowest_empty_orbital": {"eV": 5.66, "percent_on_the_guest": 10}}, "-2": {"nearest_atoms_Å": {"N": [2.2, 2.22, 2.23], "Al": [2.92]}, "guest_off_its_site_Å": 0.23, "largest_move_of_a_host_atom_Å": 1.61, "the_cell's_moment_μB": 0, "highest_filled_orbital": {"eV": 2.46, "percent_on_the_guest": 31}, "lowest_empty_orbital": {"eV": 5.74, "percent_on_the_guest": 10}}}}, "DD-RSH-CAM": {"moments_and_shares": "Hirshfeld's and Voronoi's, in our DFT code", "nearest_atoms_of_the_replaced_atom_Å": {"N": [1.63, 1.68, 1.71, 1.71]}, "by_charge": {"0": {"nearest_atoms_Å": {"N": [2.12, 2.12, 2.12, 2.12]}, "guest_off_its_site_Å": 0.09, "largest_move_of_a_host_atom_Å": 0.45, "the_cell's_moment_μB": 0, "highest_filled_orbital": {"eV": -0.18, "percent_on_the_guest": 1}, "lowest_empty_orbital": {"eV": 6.55, "percent_on_the_guest": 9}}, "-2": {"nearest_atoms_Å": {"N": [2.2, 2.22, 2.22, 2.93]}, "guest_off_its_site_Å": 0.21, "largest_move_of_a_host_atom_Å": 1.6, "the_cell's_moment_μB": 0, "highest_filled_orbital": {"eV": 2.7}, "lowest_empty_orbital": {"eV": 6.65, "percent_on_the_guest": 10}}, "-4": {"nearest_atoms_Å": {"N": [2.2, 2.21, 2.21, 2.93]}, "guest_off_its_site_Å": 0.2, "largest_move_of_a_host_atom_Å": 1.6, "the_cell's_moment_μB": 0, "highest_filled_orbital": {"eV": 3.25, "percent_on_the_guest": 0}, "lowest_empty_orbital": {"eV": 6.56, "percent_on_the_guest": 14}}}}}, "structure": {"host": {"relaxed_in": "r²SCAN", "relaxed_by": "our DFT code", "cell": {"a": 9.766, "b": 6.092, "c": 7.183, "beta": 132.7}, "sites": [["Al", "2a", 0, 0, 0], ["Al", "2a", 0.0951, 0, 0.6771], ["Al", "2a", 0.5158, 0, 0.004], ["Al", "4b", 0.2637, 0.2519, 0.5113], ["Al", "4b", 0.3422, 0.2447, 0.1726], ["B", "2a", 0.5887, 0, 0.6741], ["N", "2a", 0.3234, 0, 0.0039], ["N", "2a", 0.4203, 0, 0.671], ["N", "2a", 0.7938, 0, 0.9766], ["N", "2a", 0.9055, 0, 0.6749], ["N", "4b", 0.0727, 0.2707, 0.5221], ["N", "4b", 0.1504, 0.2458, 0.1743]], "starting_structure": "an ordered model of a disordered alloy, made by putting other elements into a structure from the Materials Project or the Crystallography Open Database and relaxing it with the learned potential PET-OMat"}, "defect_in_r²SCAN": {"supercell_vectors_Å": [[9.766, 0.0, 0.005], [4.883, -9.137, 0.003], [-0.018, 0.0, -10.558]], "the_16_nearest_atoms_from_the_guest_by_charge_Å": {"0": [["N", 0.56, 0.0, 2.04], ["N", -2.12, 0.0, 0.01], ["N", 0.64, -1.77, -0.98], ["N", 0.64, 1.77, -0.98], ["N", 2.91, 0.0, 0.04], ["Al", 2.42, 0.0, 1.85], ["Al", 2.5, -1.58, -0.88], ["Al", 2.5, 1.59, -0.88], ["Al", -2.52, 0.0, 1.81], ["Al", -0.05, -1.57, -2.7], ["Al", -0.05, 1.57, -2.7], ["Al", -2.58, -1.57, -0.85], ["Al", -2.58, 1.57, -0.85], ["Al", -0.04, -3.15, 0.03], ["Al", -0.04, 3.15, 0.03], ["Al", -0.04, -1.59, 2.76]], "-2": [["N", -2.2, -0.22, 0.18], ["N", 0.54, -0.2, 2.14], ["N", 0.63, -1.97, -0.83], ["Al", 0.0, 1.44, -2.51], ["N", 2.92, -0.12, 0.16], ["Al", -2.53, 1.37, -0.69], ["Al", 2.46, 1.49, -0.78], ["Al", -0.01, 3.04, 0.11], ["N", 1.0, 2.55, -1.36], ["Al", -0.03, -1.72, -2.53], ["Al", 2.46, -1.72, -0.73], ["Al", 2.39, -0.16, 1.96], ["Al", -0.04, 1.4, 2.83], ["Al", -2.53, -0.19, 1.96], ["Al", -2.59, -1.77, -0.7], ["Al", -0.07, -3.33, 0.17]]}}}, "notes": {"on all the methods": ["Charges from +2 to −4 were calculated, in a supercell of 96 atoms whose images lie 9.8 Å apart. There, at one mean-value k-point, away from Γ, VASP relaxed 71 defect structures with PBEsol, and then, with r²SCAN, the best at each charge that the defect held. A relaxation stops, often at its first step in the second functional, once it is predicted to gain under 4 meV more in the first or 8 meV in the second (16 after its first step), and that gain is counted. One that runs out of steps may have up to 50 meV left. The size correction (after Kumagai and Oba) uses a static permittivity of 8.9 to 9.6 by axis. Of the structures in PBEsol, 32 began from random distortions, at charges of 0, −1, −2 and −3. Where PBEsol left other forms near the best there, the lowest few were relaxed in r²SCAN too. Last, one in PBEsol began from the best structure of a nearby charge. That stage found no clearly lower state that is counted. Since the first supercell's size can decide between close structures, one more of them, at a charge of −2, was relaxed in r²SCAN in a larger one too. So were two that came of relaxing a winner's structure at a nearby charge in the first supercell, at charges of −3 and −4. For the charge −2 such a structure lies 0.26 eV (5% of HSE06's gap) below the earlier choice there, and 0.09 eV above it in the first supercell. It takes that one's place in both cells. For the charge −3 such a structure lies 0.23 eV (4% of HSE06's gap) below the earlier choice there, and 0.02 eV below it in the first supercell. It began from a structure that had won at −2, and takes the earlier one's place in both cells. For the charge −4 such a structure lies 0.67 eV (13% of HSE06's gap) below the earlier choice there, and 0.13 eV below it in the first supercell. It began from a structure that had won at −2, and takes the earlier one's place in both cells. A structure that was replaced didn't go on to the hybrids, in which it could be the lower.", "An electron that might trap itself beside it wasn't sought.", "Only the nearest neighbours are listed, so longer bonds may be left out.", "Every value leaves out spin–orbit coupling, which in r²SCAN hardly changes the host's gap.", "The host was relaxed with its symmetry kept. On a coarser k-mesh that both codes took, VASP's gap with the supercell's PAW files differs from our DFT code's in HSE06 by −0.005 eV (−0.1%), and in DD-RSH-CAM by −0.019 eV (−0.3%).", "DD-RSH-CAM's share of exact exchange comes from the electronic permittivity in r²SCAN, and wasn't made self-consistent. Fitted to the screening in the random-phase approximation on r²SCAN's bands, its inverse range is 1.45 Å⁻¹.", "The search can still miss a lower structure. In 91 settled defects of a random sample, twelve further random starting structures at each charge that they held lowered the least energy at some Fermi level by over 0.1 eV in 11, in r²SCAN's first supercell. The median of those falls was 0.4 eV (17% of the gap), and the largest 1.9 eV. Counting unstable charges too, 27 of 424 states fell by over 0.1 eV. This record's values include no such further random structures.", "To scale any error here, 0.1 eV is 2% of this crystal's gap in HSE06. The tests and other runs of ours that the methods' notes cite mostly used earlier builds of the programs."], "on r²SCAN": ["Its formation energy is below zero at every Fermi level, so either the crystal takes up this defect in bulk, or a competing phase that would limit it isn't listed.", "Aligned by the mean electrostatic potential, HSE06's valence-band top lies 0.65 eV below r²SCAN's, and its conduction-band bottom 0.08 eV above r²SCAN's, whose gap is 4.35 eV with the supercell's settings. Unless it is said below, a deep level stays put while those edges move, so its depth changes by that edge's shift.", "With r²SCAN, VASP also relaxed the states that are stable or nearly so in a larger supercell, of 240 atoms whose images lie 14.4 Å apart, and corrected them likewise. That changed their energies by −0.09 eV at 0, +0.17 eV at −1, −0.24 eV at −2, −0.29 eV at −3 and −0.16 eV at −4. The results include those changes, while the structures are the first cell's. Any other charge takes the change of the nearest one that was repeated, or of that one's earlier structure where the larger cell chose another. Counting from the valence-band top, and with the structures that the larger cell chose, the first cell alone gave (0/−2) at 4.91 eV.", "The level (0/−2) takes more than one electron at once (negative U), and there the charge −1 lies 0.41 eV higher.", "At a charge of 0, it has 4 N at 2.12 Å, where B had 4 N at 1.63 to 1.71 Å. At a charge of −2, it has 3 N at 2.22 Å, where B had 4 N at 1.63 to 1.71 Å (of which 1 N is now 3.06 Å away), and lies 0.3 Å off the site, and one N atom has moved 1.6 Å away from the defect's site.", "These energies put the crystal 135 meV per atom above its competing phases of other formulas, so it is taken as level with them, which narrows the chemical potentials' range or fixes them.", "At a charge of −2 the defect can capture a hole from the valence-band top, which frees 4.42 eV. The atoms then move, by 5.9 amu^½ Å in mass-weighted distance, and give 1.47 eV to phonons, so the emission peaks at 2.95 eV. That relaxation includes its change of −0.36 eV from the first supercell to the larger one in r²SCAN, since that cell changed the two charges' energies unequally. The motion and its forces are only those within the cell. By the forces that set off that motion, the phonons' mean energy is 44 meV, and so the Huang–Rhys factor is 33. That makes the band 0.60 eV wide at half its height in the cold, and 0.72 eV at 300 K. The two states' parabolas cross 1.5 eV up, which is the classical barrier to capture without light. Any error in HSE06's gap passes into these energies. This capture is at the level (−1/−2), 4.42 eV above the valence-band top and 0.66 eV below the conduction-band bottom. That isn't among the levels above, since the state at a charge of −1 misses being stable by 0.41 eV where it comes nearest. In that state, with one unpaired electron and 70% of the atoms' spin on three N and three B, it has 4 N at 2.12 Å, where B had 4 N at 1.63 to 1.71 Å. Stiff modes rule the phonons' mean energy, so the Huang–Rhys factor is a lower bound. In our tests of an earlier version of this method in GaN, emission peaks were 0.15 to 0.9 eV too low, or 4 to 26% of its gap.", "That near the conduction-band bottom, and at so high a charge, (0/−2) may not lie in the gap at all, given the error of the correction for the cell's size.", "With the Fermi level at the valence-band top, the formation energy is 2.27 eV at a charge of +2. By these runs that charge is never stable, and in a larger cell the defect may not keep it.", "N₂ is taken as no richer than at 1000 K and 1 bar, and all else is at 0 K. With the Fermi level less than 0.88 eV below the conduction-band bottom its energy is below zero, so it would form until it had pushed the Fermi level back. No growth is in equilibrium with so unstable a crystal. ", "The supercell's shape and volume were held, and the strain around this In reaches its images, so the formation energies may be too high or too low.", "By this method, the last electron at a charge of −2 is bound hardly more deeply, if at all, than one that traps itself in the perfect crystal, which gains perhaps 0.32 eV with its self-interaction avoided. So it may belong or pass to the host, and that charge may not be stable. HSE06 often makes so wide a gap too narrow, by a few tenths of an eV or, in the widest, by over 2 eV, so levels may lie further from one edge or both than is given, and one just inside the true gap may be missed. The edges' error also passes into the formation energies of charged states, and of those with a shallow or localised carrier.", "The chemical potentials rest on energies at 0 K in r²SCAN, by our DFT code, of the elements, the host and any competing phases, each relaxed within its symmetry and searched for lower magnetic states in small cells. Those phases were picked from lists of known and predicted crystals by earlier calculations and learned potentials' estimates, so one may have been missed. Unmeasured cells that seem to be only the host with a little of the guest weren't counted."], "on HSE06": ["Our DFT code then relaxed the perfect cell and six of the defect's structures in HSE06, on the same lattice. The perfect cell's atoms moved by up to 0.01 Å, which gained 0.01 eV, and the defect's structures were given the same moves beforehand. The valence-band top and the gap of 5.04 eV are HSE06's by our DFT code for the crystal's own cell, whose atoms were relaxed likewise, but on a k-mesh and with its symmetry kept. That narrowed the gap by 0.04 eV.", "At each structure's end our DFT code searched for a lower electronic state, with the net spin free. The atoms were held in that search, so it can miss a state that is lower only once they have moved. For the states that count it found none more than 0.03 eV lower.", "With r²SCAN, VASP also relaxed the states that are stable or nearly so in a larger supercell, of 240 atoms whose images lie 14.4 Å apart, and corrected them likewise. That changed their energies by −0.09 eV at 0, +0.17 eV at −1, −0.24 eV at −2, −0.29 eV at −3 and −0.16 eV at −4. HSE06 wasn't run in that cell, and its energies at those charges are given the same changes. Any other charge takes the change of the nearest one that was repeated, or of that one's earlier structure where the larger cell chose another.", "As the Fermi level rises through the gap, the defect's charge goes from 0 to −2. (0/−2) lies 4.69 eV above the valence-band top and 0.35 eV below the conduction-band bottom. It takes more than one electron at once (negative U), and there the charge −1 lies 0.46 eV higher. No positive state was found to be stable in the gap.", "Counting from the valence-band top, the study from r²SCAN's energies, in HSE06's gap of 5.08 eV on r²SCAN's structure, has (0/−2) at 4.84 eV.", "At a charge of 0, it has 4 N at 2.11 Å, where B had 4 N at 1.63 to 1.71 Å. At a charge of −2, it has 3 N at 2.21 Å, where B had 4 N at 1.63 to 1.71 Å (of which 1 N is now 3.10 Å away), and one N atom has moved 1.6 Å away from the defect's site.", "The defect's own relaxation in HSE06 gained 0.01 eV at +2, 0.00 eV at 0, 0.01 eV at −1, 0.01 eV at −2, 0.02 eV at −3 and 0.02 eV at −4.", "The following capture's numbers are only for information, and aren't settled, since one of its two states isn't counted as stable. At a charge of −2 the defect can capture a hole from the valence-band top, which frees 4.23 eV. The atoms then move, by 5.8 amu^½ Å in mass-weighted distance, and give 1.46 eV to phonons, so the emission peaks at 2.77 eV. That relaxation includes its change of −0.36 eV from the first supercell to the larger one in r²SCAN, since that cell changed the two charges' energies unequally. Of the first supercell's 1.82 eV, 0.25 eV is the correction for the cell's size, mostly for the ions' polarisation beyond it. The motion and its forces are only those within the cell. By the forces that set off that motion, the phonons' mean energy is 46 meV, and so the Huang–Rhys factor is 32. That makes the band 0.61 eV wide at half its height in the cold, and 0.72 eV at 300 K. The two states' parabolas cross 1.3 eV up, which is the classical barrier to capture without light. Any error in HSE06's gap passes into these energies. This capture is at the level (−1/−2), 4.23 eV above the valence-band top and 0.81 eV below the conduction-band bottom. That isn't among the levels above, since the state at a charge of −1 misses being stable by 0.46 eV where it comes nearest. In that state, with one unpaired electron, it has 4 N at 2.11 Å, where B had 4 N at 1.63 to 1.71 Å.", "In the study in r²SCAN, the last electron at a charge of −2 is bound hardly more deeply, if at all, than one that traps itself in the perfect crystal, which gains perhaps 0.32 eV with its self-interaction avoided. So it may belong or pass to the host, and that charge may not be stable. HSE06 often makes so wide a gap too narrow, by a few tenths of an eV or, in the widest, by over 2 eV, so levels may lie further from one edge or both than is given, and one just inside the true gap may be missed."], "on DD-RSH-CAM": ["Our DFT code then relaxed the perfect cell and six of the defect's structures in DD-RSH-CAM, on the same lattice. The perfect cell's atoms hardly moved. The valence-band top and the gap of 5.89 eV are DD-RSH-CAM's by our DFT code for the crystal's own cell, whose atoms were relaxed likewise, but on a k-mesh and with its symmetry kept. That hardly changed the gap. DD-RSH-CAM's share of exact exchange falls from 100% at short range to 23% at long range, which is the inverse of the crystal's electronic permittivity, and is half way between at 0.3 Å.", "At each structure's end our DFT code searched for a lower electronic state, with the net spin free. The atoms were held in that search, so it can miss a state that is lower only once they have moved. For the states that count it found none more than 0.03 eV lower.", "With r²SCAN, VASP also relaxed the states that are stable or nearly so in a larger supercell, of 240 atoms whose images lie 14.4 Å apart, and corrected them likewise. That changed their energies by −0.09 eV at 0, +0.17 eV at −1, −0.24 eV at −2, −0.29 eV at −3 and −0.16 eV at −4. DD-RSH-CAM wasn't run in that cell, and its energies at those charges are given the same changes. Any other charge takes the change of the nearest one that was repeated, or of that one's earlier structure where the larger cell chose another.", "As the Fermi level rises through the gap, the defect's charge goes from 0 to −2, then −4. (0/−2) lies 5.34 eV above the valence-band top and 0.56 eV below the conduction-band bottom. It takes more than one electron at once (negative U), and there the charge −1 lies 0.42 eV higher. (−2/−4) lies 5.79 eV above the valence-band top and 0.10 eV below the conduction-band bottom. It takes more than one electron at once, but there the charge −3 lies 0.09 eV higher, so near that a negative U isn't shown. No positive state was found to be stable in the gap.", "Counting from the valence-band top, the study from r²SCAN's energies, in HSE06's gap of 5.1 eV, has (0/−2) at 4.84 eV. That puts (0/−2) 0.25 eV below HSE06's conduction-band bottom.", "At a charge of 0, it has 4 N at 2.12 Å, where B had 4 N at 1.63 to 1.71 Å. At a charge of −2, it has 3 N at 2.21 Å, where B had 4 N at 1.63 to 1.71 Å (of which 1 N is now 3.11 Å away), and one N atom has moved 1.6 Å away from the defect's site. At a charge of −4, it has 3 N at 2.21 Å, where B had 4 N at 1.63 to 1.71 Å (of which 1 N is now 3.11 Å away), and one N atom has moved 1.6 Å away from the defect's site.", "The defect's own relaxation in DD-RSH-CAM gained 0.03 eV at +2, 0.01 eV at 0, 0.01 eV at −1, 0.03 eV at −2, 0.03 eV at −3 and 0.03 eV at −4.", "The following capture's numbers are only for information, and aren't settled, since one of its two states isn't counted as stable. At a charge of −2 the defect can capture a hole from the valence-band top, which frees 4.92 eV. The atoms then move, by 5.7 amu^½ Å in mass-weighted distance, and give 1.54 eV to phonons, so the emission peaks at 3.38 eV. That relaxation includes its change of −0.36 eV from the first supercell to the larger one in r²SCAN, since that cell changed the two charges' energies unequally. Of the first supercell's 1.90 eV, 0.25 eV is the correction for the cell's size, mostly for the ions' polarisation beyond it. The motion and its forces are only those within the cell. By the forces that set off that motion, the phonons' mean energy is 47 meV, and so the Huang–Rhys factor is 33. That makes the band 0.63 eV wide at half its height in the cold, and 0.75 eV at 300 K. The two states' parabolas cross 1.9 eV up, which is the classical barrier to capture without light. Any error in DD-RSH-CAM's gap passes into these energies. This capture is at the level (−1/−2), 4.92 eV above the valence-band top and 0.98 eV below the conduction-band bottom. That isn't among the levels above, since the state at a charge of −1 misses being stable by 0.42 eV where it comes nearest. In that state, with one unpaired electron, it has 4 N at 2.12 Å, where B had 4 N at 1.63 to 1.71 Å.", "That near the conduction-band bottom, and at so high a charge, (−2/−4) may not lie in the gap at all, given the error of the correction for the cell's size.", "In the study in r²SCAN, the last electron at a charge of −2 and −4 is bound hardly more deeply, if at all, than one that traps itself in the perfect crystal, which gains perhaps 0.32 eV with its self-interaction avoided. So it may belong or pass to the host, and those charges may not be stable."]}, "run_times": ["HSE06 single point, with a search for lower states, in our DFT code, 2 runs (96 atoms): 156 to 576 s each on 8 vCPUs (AMD EPYC, Intel Xeon).", "HSE06 relaxation, with a search for lower states, in our DFT code, 8 runs (96 atoms): 151 to 1,968 s each on 8 vCPUs (AMD EPYC, Intel Xeon).", "HSE06 band edges of the host in our DFT code (16 atoms): 18 s on 16 vCPUs (AMD EPYC).", "HSE06 relaxation of the host's own cell in our DFT code (16 atoms): 50 s on 8 vCPUs (AMD EPYC).", "HSE06 band edges of the host in our DFT code (16 atoms): 128 s on 8 vCPUs (Intel Xeon).", "DD-RSH-CAM single point, with a search for lower states, in our DFT code, 2 runs (96 atoms): 243 to 1,016 s each on 8 vCPUs (AMD EPYC, Intel Xeon).", "DD-RSH-CAM relaxation, with a search for lower states, in our DFT code, 8 runs (96 atoms): 151 to 3,130 s each on 8 vCPUs (AMD EPYC, Intel Xeon).", "DD-RSH-CAM band edges of the host in our DFT code (16 atoms): 27 s on 16 vCPUs (AMD EPYC).", "DD-RSH-CAM relaxation of the host's own cell in our DFT code (16 atoms): 93 s on 8 vCPUs (AMD EPYC).", "DD-RSH-CAM band edges of the host in our DFT code (16 atoms): 83 s on 8 vCPUs (AMD EPYC).", "HSE06 single point of a reference in our DFT code, 2 runs (1 to 12 atoms): 19 to 24 s each on 8 vCPUs (AMD EPYC).", "r²SCAN single point, with a search for lower states, in our DFT code, 3 runs (96 atoms): 30 to 52 s each on 8 vCPUs (AMD EPYC, Intel Xeon).", "r²SCAN single point of a reference in our DFT code, 2 runs (1 to 12 atoms): 3 to 5 s each on 8 vCPUs (AMD EPYC).", "G₀W₀ of the host in our DFT code (16 atoms): 20 s on 16 vCPUs (AMD EPYC).", "G₀W₀ of a doped supercell in our DFT code, 2 runs (96 atoms): 63 to 64 s each on 16 vCPUs (AMD EPYC)."]}